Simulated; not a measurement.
{"formula": "FeAsS", "space_group": "P2_1/c", "property": "point defect", "of": {"defect": "Cl on S's site"}, "method": {"name": "DD-RSH-CAM supercell at one k-point, with the atoms held where r²SCAN left them after a search in PBEsol, and corrected for its size", "program": "VASP 6.6.1, with our DFT code for the band gap and the permittivities, and pydefect 0.10.1 for the correction", "known_error": "Seventeen donors' levels were 0.19 eV from measured ones on average, but the six deeper than 0.1 eV were 0.4 off and the worst 1.7."}, "notes": ["Charges from +1 to −1 were calculated, in a supercell of 72 atoms whose images lie 10.7 Å apart. There, at one mean-value k-point, away from Γ, VASP relaxed ten defect structures with PBEsol, and then, with r²SCAN, the best at each charge that the defect held. A relaxation stops, often at its first step in the second functional, once it is predicted to gain under 4 meV more in the first or 8 meV in the second, and that gain is counted. One that runs out of steps may have up to 50 meV left. The size correction (after Kumagai and Oba) uses a static permittivity of 29 to 33 by axis.", "VASP then ran DD-RSH-CAM on three of the defect's structures and on the perfect cell, with the atoms held. Those are the states that were stable in r²SCAN or might become so, and the hybrid hasn't tested any other charge. The valence-band top is the perfect cell's highest level, moved by r²SCAN's step from its k-point to the true top, and the gap of 0.7 eV is DD-RSH-CAM's by our DFT code. DD-RSH-CAM's share of exact exchange falls from 100% at short range to 5% at long range, which is the inverse of the crystal's electronic permittivity, and is half way between at 0.3 Å. Where a band edge is made of d levels whose shell isn't full, DD-RSH-CAM's gap can be far too wide: by 1 to 3 eV in the monoxides from MnO to NiO (Liu et al., 2020, J. Phys.: Condens. Matter 32, 015502). In our tests it is 0.7 eV too wide in TiO₂, whose shell is empty, and in LiCoO₂, whose cobalt has no moment, it is 6.5 eV where HSE06 gives 4.2."], "caution": "Some of these results are doubtful; see the notes after them.", "structure": {"cell": {"a": 5.697, "b": 5.643, "c": 5.714, "beta": 111.72}, "sites": [["Fe", "4e", 0.2126, 0.0087, 0.2038], ["As", "4e", 0.3527, 0.6304, 0.1288], ["S", "4e", 0.1523, 0.1304, 0.8225]], "relaxed_in": "r²SCAN", "starting_structure": "a measured one from the Crystallography Open Database"}, "values": {}, "ground_state": {"method": "r²SCAN", "program": "our DFT code", "energy_above_hull_meV_per_atom": 5, "magnetic_order": "none"}, "notes_on_the_results": {"notes": ["Its levels in DD-RSH-CAM aren't settled, since not every run finished soundly.", "Counting from the valence-band top, the study from r²SCAN's energies, in HSE06's gap of 1.3 eV, has (+1/0) at 0.68 eV. That puts (+1/0) 0.60 eV below HSE06's conduction-band bottom.", "These further numbers aren't settled. By DD-RSH-CAM's own states, at +1 and −1, (+1/−1) lies 0.24 eV below the conduction-band bottom.", "The remaining notes are on the crystal's structure and ground state.", "At its size, the gap in r²SCAN is typically 20 to 40% too narrow, by our tests, and can be under half the real one."]}, "run_times": {"this_property": ["Our DFT code, r²SCAN DFPT permittivity and Born charges with their ground state (12 atoms, 150 k-points, further k-points of its own for the field's response): 33 s on 16 vCPUs (AMD EPYC).", "Our DFT code, RPA@r²SCAN dielectric matrix at one q-point with its ground state (12 atoms, 4 k-points, 712 empty bands, 150 eV screening cutoff): 17 s on 16 vCPUs (AMD EPYC).", "Our DFT code, DD-RSH-CAM single point, 2 runs (12 atoms, 96 k-points): 2.7 to 3.1 min each on 16 vCPUs (AMD EPYC).", "Our DFT code, DD-RSH-CAM's screened stand-in single point with band energies (12 atoms, 96 k-points, bands at 7 k-points): 4.7 min on 16 vCPUs (AMD EPYC).", "Our DFT code, r²SCAN single point (12 atoms, 48 k-points): 8 s on 4 vCPUs (AMD EPYC).", "Our DFT code, HSE06 single point with band energies (12 atoms, 96 k-points, bands at 7 k-points): 3.3 min on 16 vCPUs (AMD EPYC).", "Our DFT code, HSE06 single point (12 atoms, 96 k-points): 1.8 min on 16 vCPUs (AMD EPYC).", "Our DFT code, r²SCAN single point with band energies (12 atoms, 5×5×5 k-mesh, bands at 4 k-points): 16 s on 4 vCPUs (AMD EPYC).", "Our DFT code, r²SCAN DFPT Γ-point phonons, permittivity and Born charges with their ground state (12 atoms, 150 k-points, further k-points of its own for the field's response): 57 s on 16 vCPUs (AMD EPYC).", "pydefect, finite-size charge corrections, 12 runs: 2 to 3 s each on 4 vCPUs (AMD EPYC), summing to 31 s.", "Its runs, timed or not, include those on the perfect crystal, and the semilocal search for the defect's structures."]}}